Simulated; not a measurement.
{"formula": "CrRhBr6", "space_group": "C2", "property": "lattice thermal conductivity", "of": {"temperature_K": 300}, "method": {"name": "the phonons' Boltzmann equation with three-phonon, four-phonon and isotope scattering but none by spins, and wave-like tunnelling between branches, on forces from r²SCAN+U+rVV10", "program": "The DFT code, phono3py 4.13 and FourPhonon 1.3, with our own scripts for the force constants", "known_error": "In our test of r²SCAN+rVV10 near 300 K on 14 crystals of layers or chains, and none of molecules, it was typically a factor of 1.4 from the measured value, and mostly too high. None of those was a metal or a magnet, or held hydrogen."}, "notes": ["The crystal is taken as perfectly ordered, and any mixing of its elements on one kind of site, as in a solid solution, would usually lower the conductivity, and greatly if their masses differ widely.", "The conductivity is a mean over directions, for the perfect lattice as it is at 0 K, whether or not that survives to this temperature.", "The force constants were fitted to the forces in 178 randomly displaced supercells, with Born charges found by perturbation theory with PBEsol+U, on the crystal as relaxed in that, with a U of 2.8 eV on Cr.", "Across weak bonds the value is the least sure: in three layered crystals, other random supercells moved it by 11 to 24%, and the ratio of the best direction to the worst by up to 37%.", "The forces are those of the ferromagnetic state that was calculated, at 0 K. Heat that the spins carry is left out, and so is their scattering of phonons. That scattering would lower the lattice's part, above all where the spins are disordered. In our test at 300 K, MnF₂, MnO and MnTe, and NiO and Fe₂O₃ with a U, came out at 0.7 to 1.4 times their measured conductivities, but Cr₂O₃ at 3.4 times.", "The strongest bonds set the cubic forces' share, which says little of a loosely held atom.", "The carriers' medians are weighted by the heat that each mode carries, and that of the free path needn't be the product of the other two. These medians follow whichever modes still carry the heat, so more scattering can raise them.", "The carriers' speed along a direction is only its part that way, and the figures that name no direction are of the mean.", "Branches are counted from the lowest at each wavevector.", "The phonons' mesh has 1,210 wavevectors, and a listed mode's share of the heat is that of all its equivalent wavevectors together. The modes nearest Γ also stand for the longer waves that the mesh misses, so their shares, and those of the lowest frequencies, depend on the mesh.", "Tunnelling between branches is in the conductivity, and is left out of the shares of the heat and of the medians.", "The grains' walls are taken to scatter every phonon. The values by axis within one grain include tunnelling.", "An element's sites are numbered in the order in which the structure lists them.", "The heat capacity and the diffusivity too are the vibrations' alone.", "Wavevectors q are in the reciprocal axes of the conventional cell.", "The remaining notes are on the crystal's structure and ground state.", "In our tests on five chlorides and bromides, the gap in r²SCAN with a U was up to 1.5 eV too narrow.", "r²SCAN+U+rVV10 can choose the wrong magnetic order, or give one to a crystal that really has none."], "caution": "The crystal's structure or ground state is in some doubt; see the notes after the results.", "structure": {"cell": {"a": 6.304, "b": 10.911, "c": 6.426, "beta": 108.17}, "sites": [["Cr", "2a", 0, 0, 0], ["Rh", "2a", 0, 0.6668, 0], ["Br", "4c", 0.2237, 0.8322, 0.2357], ["Br", "4c", 0.253, 0.0089, 0.7668], ["Br", "4c", 0.2494, 0.659, 0.767]], "relaxed_in": "r²SCAN+U+rVV10 (U = 1 eV on Cr)", "starting_structure": "a calculated one from the Open Quantum Materials Database"}, "values": {"conductivity_W_per_m_K": 4.2, "conductivity_by_axis_W_per_m_K": {"a": 5.9, "b": 5.7, "c": 1.4}, "principal_conductivities_W_per_m_K": [0.97, 5.7, 5.9], "isotopically_pure_conductivity_W_per_m_K": 4.2, "conductivity_in_100_nm_grains_W_per_m_K": 2.8, "conductivity_by_axis_within_one_100_nm_grain_W_per_m_K": {"a": 4.0, "b": 3.8, "c": 0.95}, "frequency_below_which_heat_is_carried_in_100_nm_grains_cm-1": {"50%": 46, "90%": 111}, "percent_of_heat_by_the_lowest_three_branches_in_100_nm_grains": 71, "lattice_thermal_diffusivity_mm2_per_s": 2.8, "isochoric_heat_capacity_MJ_per_m3_K": 1.5, "heat_carriers": {"median_free_path_nm": 36, "median_speed_km_per_s": 1.8, "median_lifetime_ps": 18, "percent_of_heat_capacity_that_carries_half_the_heat": 2.3}, "heat_carriers_along_the_best_direction": {"median_speed_km_per_s": 1.5, "median_lifetime_ps": 16, "percent_of_heat_capacity_that_carries_half_the_heat": 1.6}, "heat_carriers_along_the_worst_direction": {"median_speed_km_per_s": 1.1, "median_lifetime_ps": 27, "percent_of_heat_capacity_that_carries_half_the_heat": 0.32}, "frequency_below_which_heat_is_carried_cm-1": {"50%": 40, "90%": 104}, "percent_of_heat_by_frequency_cm-1": {"0 to 20": 17, "20 to 40": 35, "40 to 60": 21, "60 to 80": 11, "80 to 100": 5, "100 to 120": 7, "over 120": 5}, "percent_of_heat_by_branch": {"1": 18, "2": 26, "3": 35, "4": 3, "5": 1, "6": 4, "7 to 24": 13}, "modes_that_carry_the_most_heat": [{"branch": 3, "at": "q = (1/11, 1/5, 0)", "equivalent_wavevectors": 4, "frequency_cm-1": 27, "speed_km_per_s": 3.4, "lifetime_ps": 54, "percent_of_heat": 1.7}, {"branch": 3, "at": "q = (1/11, 0, 0)", "equivalent_wavevectors": 2, "frequency_cm-1": 17, "speed_km_per_s": 3.5, "lifetime_ps": 100, "percent_of_heat": 1.7}, {"branch": 3, "at": "q = (0, 1/5, 1/11)", "equivalent_wavevectors": 4, "frequency_cm-1": 23, "speed_km_per_s": 3.3, "lifetime_ps": 55, "percent_of_heat": 1.7}, {"branch": 3, "at": "q = (0, 1/5, 0)", "equivalent_wavevectors": 2, "frequency_cm-1": 22, "speed_km_per_s": 3.5, "lifetime_ps": 66, "percent_of_heat": 1.5}, {"branch": 2, "at": "q = (1/11, 0, 0)", "equivalent_wavevectors": 2, "frequency_cm-1": 10, "speed_km_per_s": 2.1, "lifetime_ps": 230, "percent_of_heat": 1.4}, {"branch": 2, "at": "q = (0, 1/5, 0)", "equivalent_wavevectors": 2, "frequency_cm-1": 13, "speed_km_per_s": 2.1, "lifetime_ps": 170, "percent_of_heat": 1.4}, {"branch": 3, "at": "q = (1/11, 1/5, −1/11)", "equivalent_wavevectors": 4, "frequency_cm-1": 28, "speed_km_per_s": 3.3, "lifetime_ps": 46, "percent_of_heat": 1.4}, {"branch": 3, "at": "q = (1/11, 0, −1/11)", "equivalent_wavevectors": 2, "frequency_cm-1": 18, "speed_km_per_s": 3.4, "lifetime_ps": 85, "percent_of_heat": 1.4}], "heat_capacity_weighted_anharmonic_linewidth_percent_of_frequency": 0.86, "cubic_forces_at_classical_thermal_displacements_percent_of_harmonic": 17, "four_phonon_percent_of_heat_carrying_phonons_scattering": 7, "tunnelling_percent_of_conductivity": 1}, "ground_state": {"method": "r²SCAN+U+rVV10", "program": "dft", "energy_above_hull_meV_per_atom": 4, "magnetic_order": "ferromagnetic", "kind_of_order_is_decided_in_this_method": false}, "notes_on_the_results": {"notes": ["The direction of the lowest principal value lies along the normal to a and b.", "The conductivity would be 8% higher without four-phonon scattering, and 6% lower in the relaxation-time approximation.", "Our own correction for the longest sound waves, which phono3py's mesh samples poorly, gives 8% of the conductivity.", "By the fitted force constants, the lowest optical mode at Γ is 75 cm⁻¹, with 100% of its kinetic energy on Br (50% on Br3 and 48% on Br2); and the lowest mode of the waves that double the cell, at q = (0, 0, 1/2), is 20 cm⁻¹, moving the atoms mostly along b, with 75% of its kinetic energy on Br (25% on Br3 and 25% on Br2) and 16% on Rh. Under 40 cm⁻¹ the fit can be off by tens of cm⁻¹, and can hide a weak instability. A mode can be low because its atoms are heavy, so these shares needn't show which atom is held most loosely.", "A separate calculation of its harmonic spectrum, by frozen waves, found no imaginary mode at its own wavevectors.", "The remaining notes are on the crystal's structure and ground state.", "The magnetic order is undecided, since the lowest states are too close to rank with confidence.", "The gap depends on the order: in r²SCAN+U+rVV10 and on the same k-points, another state, with opposed spins and no net moment, has a gap that is 0.13 eV wider."]}, "run_times": {"this_property": ["Drawing of randomly displaced supercells: 1 s on 4 vCPUs (AMD EPYC).", "r²SCAN+U+rVV10 single point, 182 runs (spin-polarised): from 6 s (24 atoms, 9 k-points) to 1.7 min (40 atoms, 12 k-points) on 16 vCPUs, summing to 80 min.", "PBEsol+U single point (8 atoms, 45 k-points, spin-polarised): 12 s on 4 vCPUs (Intel Xeon).", "PBEsol+U relaxation (8 atoms, 45 k-points, spin-polarised, 8 steps): 40 s on 4 vCPUs (Intel Xeon).", "PBEsol+U relaxation (8 atoms, 192 k-points, spin-polarised, 2 steps): 15 s on 16 vCPUs (Intel Xeon).", "PBEsol+U single point with band energies, 2 runs (8 atoms, 192 k-points, spin-polarised): 21 s (bands at 108 k-points) and 23 s (bands at 66 k-points) on 16 vCPUs (Intel Xeon).", "PBEsol+U single point with band energies (8 atoms, 192 k-points, bands at 17 k-points, spin-polarised): 20 s on 4 vCPUs (Intel Xeon).", "PBEsol+U DFPT permittivity and Born charges with their ground state (8 atoms, 96 k-points, further k-points of its own for the field's response, spin-polarised): 61 s on 16 vCPUs (Intel Xeon).", "phono3py and FourPhonon, phonon Boltzmann transport with three-phonon scattering and randomly sampled four-phonon processes, after a fit of force constants to given forces (8 atoms, 1,210 three-phonon q-points): 7.2 min on 16 vCPUs (AMD EPYC).", "Together these used 24 vCPU-hours."]}}